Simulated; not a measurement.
{"material": "amorphous SiO₂/largely crystalline HfO₂ with an oxide layer of 50% Ac and 50% P", "family": "dipole layers between amorphous silica and largely crystalline hafnia", "design": {"dopant": "P", "codopant": "Ac", "share": 50}, "added_cations_1e14_per_cm2": {"Ac": 3.63, "P": 3.63}, "method": "Learned potentials made this structure. NEP89 quenched the two films, and PET-MAD relaxed them, and then, with every mass set to 25 u, melted the middle of the stack at 5000 K, held it at 3200 K for 4.5 ps, cooled it to 1400 K in 9 ps and then to 100 K, and relaxed it. r²SCAN at 500 eV (PAW, Γ point, dipole correction) then relaxed it for up to 12 steps, towards 0.12 eV/Å. Atoms tagged 0 stayed where the potentials put them, and those tagged 2 moved as one body. The undoped stacks' and crystalline oxides' values were calculated beforehand in the DFT code, with the same PAW files. A threshold shift is the vacuum step of a blank, which is the same stack with a layer of HfO₂, less this stack's. In trials with P alone, no chain of bonds joined the silica to the hafnia in 3 of 16 cells. The shift of such a cell is that of two separate faces with the oxide between them, and not of a bonded gate stack.", "check_against_measurements": "This method missed its check: for six elements, differences between mean shifts were 0.32 V off, where 0.25 was allowed and predicting no change gives 0.44. That supports a large change's direction, and not its size. The other quantities are unchecked. No measured shift was compared for Ac. No measured shift was compared for P.", "limits": "There is no silicon channel, gate metal or fixed charge, and the layer was put at the interface by hand. The potentials have no explicit long-range electrostatics. PET-MAD's energies favour large dipoles more than r²SCAN's do, so it probably exaggerates differences between layers. The slab's free faces can set its gap. The melt's height is fixed by an assumed volume for each oxide, which the added thickness mostly repeats.", "note": "This is one small glass. Its step scatters from glass to glass by 0.6 to 1.2 V, depending on the layer, so only the mean of many is a prediction. A state's shares are as the DFT code divides it among the atoms, and another division would give other shares.", "zero_of_the_shifts": "The blank only adds HfO₂ to HfO₂, which should shift nothing, yet its vacuum step lies 0.26 ± 0.05 V from that of the stack with no layer, for an unknown cause. So the zero of these shifts is unsure by about that much, and those from the blank were mostly more negative than the measured ones.", "threshold_shift_of_all_cells_V": {"mean": -0.328, "standard_error": 0.091, "cells": 127, "mean_from_the_stack_with_no_layer": -0.067}, "r2SCAN": {"vacuum_step_hafnia_less_silica_eV": 0.275, "slab_gap_eV": 3.235, "highest_filled_state_shares": {"O": 0.95, "Si": 0.0, "Hf": 0.01, "P": 0.01, "Ac": 0.02}, "lowest_empty_state_shares": {"O": 0.67, "Si": 0.32, "Hf": 0.0, "P": 0.0, "Ac": 0.0}, "threshold_shift_V": -1.692, "largest_force_left_eV_per_angstrom": 0.095, "dopants": {"Ac": {"effective_coordination_number": 5.45, "oxygen_bond_angstrom": 2.549, "share_of_its_oxygens_on_Si": 0.2, "share_of_its_oxygens_on_Hf": 0.45}, "P": {"effective_coordination_number": 3.92, "oxygen_bond_angstrom": 1.542, "share_of_its_oxygens_on_Si": 0.19, "share_of_its_oxygens_on_Hf": 0.44}}, "Si_O_Si_bridges": 45, "oxygens_on_one_Si": 6, "O_O_bonds": 0}, "structure_from_the_learned_potentials": {"cell_angstrom": [10.5, 10.5, 30.0], "elements": "O O O O O O Si O O O O O Si Si O O Si O O Si O O Si Si O O O Si O Si Si O O O O O Si O O O Si O O Si Si Si O Si Si Si Si Si O O Si Si O O O O O Si O O Si O O O O O O O Hf O Hf Hf O Hf Hf Hf O Hf O O O O O O O Hf Hf O Hf Hf O O O O Hf O O O Hf O O O O Hf O O O O O Hf O O O Hf Hf Hf O Hf O O O Hf Hf O O O O O O O O O O Hf Hf O O O Hf O O O O O P O Ac O O P O O Ac P O Ac O Ac O O O O O P", "tags": "110111010000111101000011111101010110011010100010111110011111100110000001211121212222122121212111212211212112111221112111122221221122122221211122111111111111111111111111", "positions_angstrom": [[8.864, 6.512, 14.111], [2.922, 10.079, 12.573], [5.738, 10.232, 6.251], [5.221, 3.966, 12.995], [3.222, 3.91, 11.331], [4.327, 0.907, 10.741], [6.43, 6.566, 7.479], [9.791, 7.074, 11.691], [1.25, 0.537, 7.364], [0.655, 1.933, 5.244], [3.642, 8.702, 6.689], [6.142, 5.999, 9.001], [5.821, 2.474, 13.355], [5.226, 6.968, 9.938], [10.052, 1.362, 9.057], [5.609, 9.782, 12.423], [0.728, 7.141, 7.88], [2.241, 1.839, 9.417], [9.621, 7.134, 5.333], [8.644, 1.46, 8.218], [10.139, 5.967, 7.638], [3.02, 0.403, 5.571], [4.825, 4.462, 11.511], [9.742, 3.011, 12.614], [8.097, 10.012, 11.395], [0.853, 3.192, 12.059], [0.36, 10.113, 11.555], [8.867, 7.575, 12.947], [0.461, 9.756, 5.138], [6.779, 9.014, 11.615], [0.999, 1.764, 8.401], [4.752, 6.064, 11.218], [2.16, 6.698, 7.228], [0.797, 7.384, 9.474], [6.693, 1.962, 12.04], [4.944, 6.432, 6.765], [1.363, 0.512, 5.748], [7.68, 2.271, 9.324], [8.675, 3.471, 11.458], [7.773, 0.113, 7.992], [3.299, 0.597, 9.523], [8.379, 9.39, 5.822], [8.352, 4.844, 16.1], [7.14, 9.61, 6.879], [4.124, 10.233, 6.628], [3.674, 7.267, 7.4], [4.51, 1.43, 13.402], [10.28, 2.947, 6.228], [0.733, 6.927, 10.995], [9.437, 10.337, 12.316], [1.847, 9.487, 11.487], [7.282, 2.862, 10.785], [0.226, 5.982, 15.652], [0.056, 8.493, 7.285], [9.87, 8.713, 5.832], [4.369, 0.292, 12.25], [9.521, 1.386, 12.849], [1.771, 7.889, 11.815], [6.546, 2.402, 14.733], [9.386, 9.097, 13.434], [9.661, 3.969, 13.906], [9.252, 5.818, 6.281], [8.962, 2.128, 6.766], [6.013, 8.337, 10.348], [9.448, 5.225, 15.007], [9.746, 4.379, 5.637], [3.961, 7.389, 8.995], [6.796, 8.162, 7.542], [7.65, 5.815, 6.687], [4.055, 0.388, 8.122], [0.745, 3.134, 7.544], [2.456, 9.789, 10.014], [5.24, 6.654, 23.331], [8.7, 4.188, 21.074], [5.276, 0.444, 19.367], [8.8, 5.644, 19.646], [5.24, 2.77, 24.805], [6.971, 8.36, 20.742], [3.49, 4.066, 24.435], [1.82, 0.277, 19.542], [1.74, 2.77, 24.807], [6.991, 9.317, 24.432], [10.49, 0.287, 23.046], [6.99, 2.816, 22.85], [8.841, 1.647, 21.182], [5.243, 8.022, 24.803], [5.24, 10.462, 24.857], [5.104, 4.22, 20.513], [3.488, 2.815, 22.85], [1.652, 5.619, 19.498], [3.49, 9.316, 24.432], [10.488, 9.71, 19.248], [6.988, 4.066, 24.435], [10.47, 3.091, 20.776], [5.186, 9.43, 20.855], [7.279, 7.018, 19.244], [3.49, 0.288, 23.043], [2.129, 5.033, 13.323], [8.738, 6.652, 23.333], [10.494, 8.067, 22.846], [1.814, 9.372, 20.989], [7.179, 4.514, 19.048], [10.49, 9.314, 24.434], [1.613, 1.64, 21.13], [3.491, 5.539, 23.046], [10.451, 6.993, 19.041], [7.095, 1.811, 19.251], [1.74, 6.652, 23.33], [5.282, 1.723, 21.156], [1.751, 4.224, 21.01], [4.93, 4.421, 17.633], [8.741, 8.021, 24.804], [8.74, 10.463, 24.862], [6.891, 3.158, 20.727], [5.328, 0.894, 17.422], [3.466, 6.6, 19.379], [10.491, 2.814, 22.853], [8.697, 0.337, 19.606], [0.007, 8.294, 20.748], [3.469, 3.012, 20.723], [8.748, 9.404, 21.055], [5.241, 1.403, 23.332], [3.491, 8.065, 22.848], [1.74, 5.212, 24.858], [5.24, 5.212, 24.859], [5.493, 5.917, 19.129], [1.74, 1.402, 23.334], [8.742, 2.771, 24.807], [5.317, 7.198, 17.574], [10.429, 4.469, 19.221], [8.736, 5.212, 24.861], [6.989, 5.538, 23.045], [1.616, 6.876, 21.136], [6.994, 8.067, 22.847], [1.74, 8.02, 24.801], [6.993, 0.29, 23.044], [1.741, 10.462, 24.86], [3.539, 8.215, 20.654], [10.489, 4.066, 24.436], [7.046, 9.764, 19.2], [5.356, 6.921, 21.068], [8.868, 6.887, 21.229], [8.742, 1.404, 23.336], [10.488, 5.538, 23.047], [5.974, 3.843, 10.535], [10.1, 2.665, 16.632], [10.385, 1.808, 19.07], [3.47, 1.545, 19.361], [3.428, 4.108, 17.4], [1.241, 5.374, 10.995], [2.679, 6.801, 15.107], [3.278, 2.932, 16.478], [2.821, 3.918, 18.848], [5.684, 7.672, 16.124], [5.187, 6.565, 15.183], [9.178, 0.488, 17.418], [9.798, 8.165, 16.638], [10.386, 1.49, 17.481], [2.621, 5.364, 17.02], [3.555, 0.422, 16.143], [1.268, 0.782, 17.383], [7.175, 2.973, 16.89], [3.42, 9.593, 18.992], [7.144, 8.088, 16.061], [1.376, 8.576, 15.9], [4.659, 8.849, 15.822], [7.35, 7.758, 12.443], [1.885, 4.377, 12.015]]}, "structure_after_r2SCAN": {"cell_angstrom": [10.5, 10.5, 30.0], "elements": "O O O O O O Si O O O O O Si Si O O Si O O Si O O Si Si O O O Si O Si Si O O O O O Si O O O Si O O Si Si Si O Si Si Si Si Si O O Si Si O O O O O Si O O Si O O O O O O O Hf O Hf Hf O Hf Hf Hf O Hf O O O O O O O Hf Hf O Hf Hf O O O O Hf O O O Hf O O O O Hf O O O O O Hf O O O Hf Hf Hf O Hf O O O Hf Hf O O O O O O O O O O Hf Hf O O O Hf O O O O O P O Ac O O P O O Ac P O Ac O Ac O O O O O P", "tags": "110111010000111101000011111101010110011010100010111110011111100110000001211121212222122121212111212211212112111221112111122221221122122221211122111111111111111111111111", "positions_angstrom": [[9.103, 6.325, 14.055], [3.03, 9.991, 12.518], [5.738, 10.232, 6.251], [5.206, 3.88, 12.903], [3.292, 3.828, 11.105], [4.375, 0.864, 10.705], [6.43, 6.566, 7.479], [9.857, 7.007, 11.656], [1.25, 0.537, 7.364], [0.655, 1.933, 5.244], [3.642, 8.702, 6.689], [6.142, 5.999, 9.001], [5.894, 2.426, 13.249], [5.226, 6.952, 9.947], [10.054, 1.35, 9.046], [5.696, 9.71, 12.401], [0.728, 7.141, 7.88], [2.241, 1.804, 9.409], [9.621, 7.134, 5.333], [8.644, 1.46, 8.218], [10.139, 5.967, 7.638], [3.02, 0.403, 5.571], [4.857, 4.41, 11.429], [9.861, 2.896, 12.525], [8.185, 9.903, 11.384], [0.942, 3.075, 11.874], [0.45, 10.008, 11.524], [8.968, 7.454, 12.974], [0.461, 9.756, 5.138], [6.876, 8.913, 11.638], [0.999, 1.764, 8.401], [4.744, 6.025, 11.197], [2.16, 6.698, 7.228], [0.81, 7.375, 9.459], [6.7, 1.907, 11.889], [4.944, 6.432, 6.765], [1.363, 0.512, 5.748], [7.691, 2.312, 9.247], [8.76, 3.383, 11.405], [7.773, 0.113, 7.992], [3.307, 0.569, 9.528], [8.379, 9.39, 5.822], [8.928, 4.702, 16.207], [7.14, 9.61, 6.879], [4.124, 10.233, 6.628], [3.674, 7.267, 7.4], [4.621, 1.348, 13.35], [10.28, 2.947, 6.228], [0.792, 6.854, 10.97], [9.532, 10.218, 12.298], [1.935, 9.39, 11.464], [7.339, 2.862, 10.733], [0.674, 5.855, 15.364], [0.056, 8.493, 7.285], [9.87, 8.713, 5.832], [4.463, 0.225, 12.2], [9.614, 1.282, 12.78], [1.878, 7.788, 11.755], [6.807, 2.381, 14.499], [9.505, 8.986, 13.413], [9.863, 3.826, 13.822], [9.252, 5.818, 6.281], [8.962, 2.128, 6.766], [6.072, 8.271, 10.366], [9.822, 5.088, 14.941], [9.746, 4.379, 5.637], [3.961, 7.389, 8.995], [6.796, 8.162, 7.542], [7.65, 5.815, 6.687], [4.055, 0.388, 8.122], [0.745, 3.134, 7.544], [2.501, 9.735, 9.978], [5.807, 6.196, 22.967], [9.25, 3.759, 20.672], [5.873, 0.018, 18.991], [9.346, 5.2, 19.203], [5.806, 2.312, 24.44], [7.532, 7.904, 20.377], [4.057, 3.608, 24.07], [2.387, -0.184, 19.213], [2.307, 2.313, 24.442], [7.558, 8.859, 24.068], [11.057, -0.17, 22.682], [7.557, 2.359, 22.486], [9.391, 1.211, 20.866], [5.809, 7.564, 24.438], [5.807, 10.005, 24.492], [5.63, 3.769, 20.156], [4.055, 2.358, 22.485], [2.216, 5.18, 19.108], [4.057, 8.859, 24.068], [11.034, 9.297, 18.905], [7.555, 3.608, 24.07], [11.027, 2.695, 20.431], [5.742, 8.973, 20.47], [7.825, 6.584, 18.871], [4.057, -0.169, 22.678], [2.287, 4.871, 13.154], [9.305, 6.195, 22.968], [11.06, 7.609, 22.481], [2.369, 8.928, 20.659], [7.682, 4.064, 18.717], [11.057, 8.856, 24.069], [2.153, 1.201, 20.757], [4.058, 5.081, 22.681], [11.016, 6.59, 18.674], [7.648, 1.369, 18.932], [2.306, 6.195, 22.966], [5.845, 1.281, 20.809], [2.315, 3.789, 20.661], [5.401, 4.024, 17.274], [9.307, 7.564, 24.439], [9.306, 10.005, 24.497], [7.428, 2.734, 20.387], [5.888, 0.511, 17.089], [4.039, 6.154, 19.053], [11.058, 2.356, 22.488], [9.247, -0.087, 19.308], [0.563, 7.835, 20.391], [4.014, 2.558, 20.361], [9.309, 8.957, 20.721], [5.808, 0.945, 22.967], [4.058, 7.608, 22.483], [2.307, 4.754, 24.493], [5.806, 4.755, 24.494], [6.036, 5.488, 18.749], [2.307, 0.945, 22.969], [9.308, 2.314, 24.442], [5.84, 6.785, 17.216], [11.008, 4.051, 18.867], [9.303, 4.754, 24.496], [7.556, 5.081, 22.68], [2.174, 6.433, 20.77], [7.56, 7.609, 22.482], [2.306, 7.563, 24.437], [7.559, -0.167, 22.68], [2.308, 10.004, 24.495], [4.093, 7.774, 20.29], [11.056, 3.609, 24.072], [7.626, 9.32, 18.853], [5.928, 6.471, 20.716], [9.433, 6.42, 20.839], [9.309, 0.946, 22.971], [11.055, 5.081, 22.682], [6.07, 3.884, 10.482], [10.552, 2.273, 16.276], [10.763, 1.458, 18.735], [4.034, 1.064, 19.018], [3.9, 3.698, 17.064], [1.29, 5.298, 10.884], [3.166, 6.557, 14.933], [3.711, 2.589, 16.083], [3.339, 3.418, 18.51], [6.177, 7.331, 15.78], [5.74, 6.238, 14.802], [9.689, 0.09, 17.077], [10.313, 8.004, 16.45], [10.854, 1.138, 17.172], [3.05, 4.972, 16.808], [3.938, -0.002, 15.898], [1.753, 0.485, 17.135], [7.722, 2.558, 16.623], [3.929, 9.121, 18.618], [7.59, 7.874, 15.727], [1.956, 8.455, 15.646], [5.077, 8.445, 15.53], [7.446, 7.658, 12.465], [1.968, 4.263, 11.85]]}, "run_times": ["melt and quench of 2 cells with the learned potential PET-MAD, 64 runs (168 atoms): 2,144 to 7,727 s each on 4 vCPUs (AMD EPYC, Intel Xeon).", "r²SCAN relaxation, 127 runs (168 atoms): 392 to 2,006 s each on 16 vCPUs (AMD EPYC, Intel Xeon).", "HSE06 single point, 4 runs (168 atoms): 931 to 1,715 s each on 16 vCPUs (AMD EPYC, Intel Xeon)."]}